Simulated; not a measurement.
{"formula": "Ca2AgAl3", "space_group": "P6_3/mmc", "property": "optical response and colour of a metal", "method": {"name": "r²SCAN", "program": "dft", "known_error": "In our tests on 21 metals, its reflectance near 633 nm missed the measured one by 4 percentage points in the median, but by 19 to 28 in copper, TiN and AuAl₂, and in an earlier test by 38 in VN."}, "notes": ["The spectrum is that of independent particles, without local fields or spin–orbit coupling. The free electrons' damping isn't calculated, but taken as 0.1 eV. The transitions between bands are smeared by 0.1 eV, and their lifetimes, which would smooth peaks and dips, are left out.", "A reflectance is a flat surface's at normal incidence, and the colour is that of its mirror reflection in daylight. They and ε are means over polarisations. The film is free-standing and has that mean ε, and the sunlight is AM1.5G. The sphere is far smaller than the wavelength, and a value for a range is a mean over photon energy. The dip is the lowest clear local minimum from 390 to 750 nm, and its place is only rough.", "The lowest plasmon is taken as the first energy at which ε₁ rises through zero with an ε₂ under 2, or under 5 if that zero is sharp. The strongest peak of energy loss can lie far higher. Over 8 eV ε₁ often grazes zero, so the plasmon can be many eV wide, and another zero could have counted. Its energy hasn't been tested against measurement."], "values": {"unscreened_plasma_energy_of_free_electrons_eV": 3.53, "least_unscreened_plasma_energy_over_polarisations_eV": 3.01, "polarisation_of_plasmon_and_onset": "across c", "lowest_plasmon_eV": 12.58, "interband_onset_eV": null, "reflectance_percent": {"450 nm": 61, "550 nm": 60, "633 nm": 55, "650 nm": 56}, "permittivity_at_633_nm": {"ε1": -1.8, "ε2": 16}, "dip_in_reflectance": {"wavelength_nm": 630, "reflectance_percent": 55}, "interband_ε2": {"0.5 eV": 80, "0.75 eV": 63, "1 eV": 51, "1.25 eV": 36, "1.5 eV": 23, "2 eV": 17, "3 eV": 11, "5 eV": 5.3}, "plasmonic_quality_−ε1/ε2_at_633_nm": 0.11, "colour_CIELAB": {"L*": 81, "a*": -1, "b*": -2, "C*": 2}, "sunlight_absorbed_by_an_opaque_piece_percent": 36, "daylight_through_a_10_nm_film_percent": 24, "width_of_hyperbolic_range_eV": 0.0, "absorption_of_a_small_sphere_in_water_um2_per_um3": {"400 to 700 nm": 17, "700 to 1350 nm": 5.0}, "mean_interband_ε2_from_800_to_2500_nm": 50}, "structure": {"cell": {"a": 5.669, "c": 9.067}, "sites": [["Ca", "4f", "1/3", "2/3", 0.0636], ["Ag", "2a", 0, 0, 0], ["Al", "6h", 0.8317, 0.6634, 0.25]], "relaxed_in": "r²SCAN", "starting_structure": "a calculated one from the Alexandria database"}, "ground_state": {"method": "r²SCAN", "program": "dft", "energy_above_hull_meV_per_atom": 0, "magnetic_order": "none"}, "notes_on_the_results": {"notes": ["The free electrons' plasma energy is 3.53 eV (3.8 across c and 3.0 along c). The plasmon is given for light polarised across c, where the crystal conducts best. With the transitions between bands, the lowest plasmon lies at 12.58 eV, where that polarisation's ε₁ rises through zero and ε₂, with the free electrons' part, is 0.39.", "Up to 8 eV, the mean ε₂ of the transitions between bands has a local peak of 82 at 0.6 eV. For light polarised across c, the ε₂ of the transitions between bands is already over 1 at 0.3 eV, the lowest energy that is looked at, so no onset is given. A clear window, in which it stays under 1 just above the plasmon, is looked for only where the plasmon lies under 5 eV.", "At 633 nm, by axis, ε is −6.9 + 16i across c and 8.3 + 15i along c. Depending on the polarisation, it reflects 60% across c and 44% along c, a contrast of 16 points.", "The absorption of a small sphere of it in water has no strong, clear peak between 0.5 and 5 eV, but rises to 101 μm² per μm³ by 5 eV. The sphere's plasmon needs ε₁ near −3.5 and a small ε₂.", "From 1.73 eV to 2.22 eV, ε₁ is negative for one polarisation and positive for another, and that is the widest of several such stretches. But to count as hyperbolic it has to be larger in size than ε₂ in both, and no such range is 0.05 eV wide. Within that stretch it comes nearest at 1.92 eV, where ε is −7.9 + 16i across c and 7.1 + 14i along c."]}, "run_times": {"this_property": ["r²SCAN single point with independent-particle optics (12 atoms, 320 k-points, 142 bands, k·p interpolation between the k-points): 94 s on 4 vCPUs (AMD EPYC)."]}}